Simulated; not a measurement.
{"formula": "Na3Y2TiTe6", "space_group": "C2/m", "property": "magnetic ground state among collinear orders", "method": {"name": "r²SCAN+rVV10", "program": "dft", "known_error": "On insulators without a U in our tests, it told rightly whether a magnet has a net moment or is an antiferromagnet in 124 of 135, missed measured ordered moments by 0.4 μB on average, and gave an order to 9 of 22 that really have none. Its competing phases and elements may have used any of our builds. Put on one zero, their energies agreed within 0.13 meV per atom in nine of ten, but about one magnetic run in fifty ended in another state."}, "notes": ["The moments are spins alone, and a site's is that within a sphere whose radius is about 0.4 of its atom's shortest bond.", "The values with spin–orbit coupling rest on a further run, with no atom moved and the spins started along c. All the others leave it out.", "Without a U, the gap in r²SCAN+rVV10 of a compound with moments on an open d shell can be several times too narrow."], "caution": "Some of these results are doubtful; see the notes after them.", "values": {"magnetic_order": "antiferromagnetic", "kind_of_order_is_decided_in_this_method": true, "net_moment_μB_per_formula_unit": 0.0, "site_moments_μB": {"Ti": [0.93, -0.93]}, "with_spin_orbit": {"sizes_of_spin_moments_μB": {"Ti": 0.93}}, "without_it_on_the_same_k_points": {"sizes_of_spin_moments_μB": {"Ti": 0.93}}, "list_of_orders": [{"order": "parallel spins", "energy_meV_per_magnetic_atom": 0}, {"order": "spins opposed in 2/3 of the Ti–Ti pairs at 7.45 Å and none at 7.84 Å", "energy_meV_per_magnetic_atom": 1.1}, {"order": "spins opposed in 2/3 of the Ti–Ti pairs at 7.45 Å and all at 7.84 Å", "energy_meV_per_magnetic_atom": 1.3}, {"order": "the ground state's order (spins opposed in none of the Ti–Ti pairs at 7.45 Å and all at 7.84 Å)", "energy_meV_per_magnetic_atom": 5.1}]}, "structure": {"cell": {"a": 7.449, "b": 12.923, "c": 7.818, "beta": 108.38}, "sites": [["Na", "2a", 0, 0, 0], ["Na", "4g", 0, 0.3273, 0], ["Y", "4h", 0, 0.1679, 0.5], ["Ti", "2d", 0, 0.5, 0.5], ["Te", "4i", 0.2627, 0, 0.7262], ["Te", "8j", 0.2359, 0.3418, 0.7301]], "relaxed_in": "r²SCAN+rVV10", "starting_structure": "a calculated one from the Alexandria database"}, "ground_state": {"method": "r²SCAN+rVV10", "program": "dft", "energy_above_hull_meV_per_atom": 22}, "notes_on_the_results": {"notes": ["By their coarse meshes of k-points, the list's energies can be several meV off.", "Spins are parallel out to 7.46 Å, and opposed in all of the Ti–Ti pairs at 7.82 Å and in all at 8.94 Å. The spins form alternating (001) layers, 7.4 Å apart. With its spins parallel, the net moment is 1.00 μB per formula unit, which counts the spin outside the spheres too.", "This is the lowest state found from eight collinear starts. The list's distances and energies, per Ti, are from rougher runs with fewer k-points, on the structure relaxed from parallel spins. With the two compared states relaxed and with the full k-points, this state lies 8.6 meV per Ti below parallel spins. The list leaves out further states, from +7.8 up.", "This order ends lower than in the list, after a relaxation that shifts atoms by up to 0.05 Å."]}}